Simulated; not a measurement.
{"formula": "V2Si2O7", "space_group": "P-1", "property": "relaxed structure and formation energy", "method": {"name": "r²SCAN+U (U = 1 eV on V)", "program": "dft", "known_error": "On oxides and halides with a U in our tests, it missed measured formation enthalpies by 0.03 eV per atom and volumes by 1% on average. Its competing phases and elements may have used any of our builds. Put on one zero, their energies agreed within 0.13 meV per atom in nine of ten, but about one magnetic run in fifty ended in another state."}, "notes": ["A learned potential took the relaxation's first steps, and DFT finished it. No distortion of lower symmetry was looked for, except any that an order of spins or orbitals brings, so the crystal may be unstable against one.", "The hull is built from a list of measured and predicted phases of these elements, in the same method. Most of those were relaxed by a learned potential and then loosely by DFT, which in a few left the potential's cell as it was.", "The energies of the metals with a U, and of O₂, F₂ and Cl₂, each have a shift that is fitted to measured formation enthalpies.", "A label such as O1 counts that element's sites, in the structure's order.", "The formation energy is relative to V's fitted energy, diamond Si and O₂'s fitted energy.", "The relaxed crystal is itself among the listed phases, one from the Materials Project.", "Its gap is called direct or indirect in the zone of the magnetic cell, which is twice as large as the crystal's primitive cell and folds its bands.", "In our tests on oxides, the gap in r²SCAN with a U missed measured ones by 0.5 eV on average, and was about as often too wide as too narrow.", "r²SCAN+U can choose the wrong magnetic order, or give one to a crystal that really has none."], "caution": "Some of these results are doubtful; see the notes after them.", "values": {"formation_energy_eV_per_atom": -2.809, "energy_above_hull_meV_per_atom": 44, "band_gap_eV": 1.67, "gap_is_direct": false, "least_direct_gap_eV": 1.68, "density_g_per_cm3": 3.77, "volume_Å3_per_atom": 10.8, "magnetic_order": "antiferromagnetic", "kind_of_order_is_decided_in_this_method": true, "net_moment_μB_per_formula_unit": 0.0, "dimensions_of_bonding": 3, "is_polar": false, "nearest_neighbours_Å": {"Si–O": 1.59, "V–O": 1.96}, "neighbours": {"V": "6 O at 1.96 to 2.20 Å", "Si": "4 O (1 at 1.59, 1 at 1.62 and 2 at 1.64 Å) [SiO₄ tetrahedron, angles 102 to 114°]", "O1": "2 Si at 1.59 Å (180° apart)", "O2": "1 Si at 1.64 Å and 2 V at 1.96 and 2.06 Å", "O3": "1 Si at 1.62 Å and 2 V at 1.99 and 2.20 Å", "O4": "1 Si at 1.64 Å and 2 V at 1.97 and 2.14 Å"}, "shortest_distances_of_other_pairs_Å": {"V–V": 3.06, "V–Si": 3.1, "Si–Si": 3.18}, "lowest_mixture_of_other_formulas": [{"formula": "V2SiO5", "space_group": "Fddd", "share_of_atoms": 0.727, "formation_energy_eV_per_atom": -2.754, "structure_is_from": "Alexandria"}, {"formula": "SiO2", "space_group": "P3_221", "share_of_atoms": 0.273, "formation_energy_eV_per_atom": -3.12, "structure_is_from": "the Materials Project"}], "energy_above_that_mixture_meV_per_atom": 44}, "structure": {"cell": {"a": 4.639, "b": 5.112, "c": 5.32, "alpha": 105.67, "beta": 96.41, "gamma": 97.98}, "sites": [["V", "2i", 0.4905, 0.3236, 0.6914], ["Si", "2i", 0.095, 0.7724, 0.7707], ["O", "1a", 0, 0, 0], ["O", "2i", 0.2252, 0.4027, 0.3922], ["O", "2i", 0.2888, 0.9319, 0.6031], ["O", "2i", 0.2901, 0.5921, 0.9131]], "relaxed_in": "r²SCAN+U (U = 1 eV on V)", "before_relaxation": {"source": "a calculated one from the Alexandria database", "space_group": "P-1", "cell": {"a": 4.682, "b": 5.212, "c": 5.393, "alpha": 106.2, "beta": 96.37, "gamma": 97.83}, "sites": [["V", "2i", 0.4919, 0.3215, 0.6908], ["Si", "2i", 0.0954, 0.772, 0.7711], ["O", "1a", 0, 0, 0], ["O", "2i", 0.2252, 0.402, 0.3924], ["O", "2i", 0.2886, 0.9295, 0.604], ["O", "2i", 0.2901, 0.595, 0.9145]]}}, "notes_on_the_results": {"notes": ["Through its 6 O, V shares edges with 3 V, and corners with 6 Si. Through its 4 O, Si shares corners with 6 V and 1 Si (Si–O–Si 180°).", "Learned potentials relaxed some other structures of this formula and put them higher, and DFT didn't calculate them, so one may still be lower. The nearest is in space group Fd-3m, and is estimated to lie about 35 meV per atom higher.", "Occupations of the d shells' natural orbitals, out of 1 for each spin, with U = 1 eV on V: V, majority 0.99 × 2, 0.25, 0.19, 0.15 and minority 0.20, 0.18, 0.11, 0.06 × 2.", "The electrons with a U may settle in several states, and this is the lowest that a search found in this cell."]}, "run_times": {"relaxation_and_ground_state": ["The learned potential PET-OMat, first guess at the structure, which DFT may not use (11 atoms): 13 s on 4 vCPUs (Intel Xeon).", "r²SCAN+U single point, 10 runs: from 7 s (22 atoms, 24 k-points, spin-polarised, light settings) to 18 s (11 atoms, 96 k-points, spin-polarised, light settings) on 4 vCPUs, summing to 2.0 min.", "r²SCAN+U single point, 15 runs (22 atoms, spin-polarised): from 6 s (48 k-points, light settings) to 17 s (168 k-points) on 16 vCPUs, summing to 2.1 min.", "r²SCAN+U search for the lowest filling of the orbitals, 2 runs (spin-polarised, light settings): 6 s (22 atoms, 12 k-points) and 34 s (11 atoms, 36 k-points) on 4 vCPUs (AMD EPYC).", "r²SCAN+U relaxation, 3 runs (spin-polarised): from 15 s (22 atoms, 50 k-points, 6 steps) to 21 s (11 atoms, 96 k-points, 10 steps) on 16 vCPUs, summing to 54 s.", "r²SCAN+U single point with band energies, 2 runs (22 atoms, 168 k-points, spin-polarised): 33 s (bands at 140 k-points) and 36 s (bands at 16 k-points) on 16 vCPUs.", "Together these used 79 vCPU-minutes."]}}